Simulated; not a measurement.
{"title": "Solution and diffusion of Cl in amorphous W₆₄B₂₀N₁₆", "host": "amorphous W₆₄B₂₀N₁₆", "guest": "Cl", "method": "Plane-wave PAW DFT in VASP 6.6.1, as means over periodic cells of 100 to 120 atoms that learned potentials quenched. The learned potential PET-MAD-S 1.6 mapped the guest's sites and hops. r²SCAN chose among them, and relaxed the lowest site and the highest saddle. PBEsol and RPBE are single points on those structures, scaled to their own volumes of the host, and may themselves prefer others. The searches, relaxations and vibrations used 400 eV, the k-point (¼, ¼, ¼), Gaussian smearing of 0.15 eV and, for most elements, cheaper PAW files. The final single points used 500 eV, a shifted 2×2×2 mesh and smearing of 0.1 eV, extrapolated to none, with the files B_GW, N_GW_new, Cl_h, W_sv. Atoms were moved without spin. r²SCAN's final run was repeated from starting moments for the glass alone, and for another structure if that or a rough test of its own gained over 0.01 eV. The lower counts, and the other methods have no spin. r²SCAN favours moments, so a few μB in a cell needn't mean that the real glass is magnetic. The potential's own forces on the glass alone were subtracted from it, and we added weak springs against the glass's rearrangements, which it puts too low. Sites and tops were ranked by DFT's single points, less the potential's estimate of their further relaxation, and it also chose the steps of DFT's relaxations. The highest saddle was converged on DFT's forces, has a negative curvature along its mode, and was relaxed to both sides. The energies of the other sites and tops are r²SCAN's single points at structures that the potential relaxed, and so are too high, and can lie over the converged saddle. The chain's neighbours and jumps are all the potential's, and its sample of places is spread evenly over the potential's ranking.", "lab_check": "This sort of case hasn't been checked against measurements. For H in metallic glasses, the same calculation mostly gave barriers that were too high, by 30 to 80%, and too low a D.", "known_errors": "Six cells with H, O or F were repeated in r²SCAN in four ways: on a 3×3×3 mesh, at 600 eV with more exact PAW files, relaxed on the final settings, and in a second program (our DFT code). The activation energy of diffusion moved by at most 0.08 eV or 6%, and the solution energy by at most 0.03 eV or 14% for H, and 0.11 eV or 3% for O and F. The search can err by more. A harder map, from another seed, changed neither energy in three cells with H. In six with O or F it left the solution energy alone, and changed the activation energy by −7 to +3%, or once by −13% through a fall of the glass's own. In three with Cl it moved the solution energy by −0.9 to +0.2 eV (up to 70%), and the activation energy by −8 to +39%. Relaxing four more sites in DFT gave a lower total energy in 2 of 12 cells with O or F, by 8 and 24% of the activation energy, perhaps through falls of the glass's own. No other guest had these tests. They came before a further search, with the guest in each host atom's place, which a cell names if it had it. Between the cells of one glass, the activation energy of diffusion has a standard deviation of about 15%. The solution energy's is 0.06 eV for H in alloys and 0.2 eV in nitrides and carbides (of a typical 0.4 eV), 0.2 to 0.3 eV for N, O and F (about 10%), 0.3 to 0.4 eV for B, C and Cl (35 to 50%), and 0.2, 0.45 and 0.7 eV for He, S and Ar (about 20%). Br's is 0.7 eV, as large as its typical value. A smaller difference between two hosts may be chance.", "the_host": {"cells": "3 periodic cells with no surface, chosen from four or five for a low energy and no strong Bragg peak, though so small a cell can be partly ordered or demixed. Learned potentials quenched them from the melt (NEP89, under 1 GPa, at about 10 and 200 K/ps; PET-MAD-S 1.6 at about 400 K/ps), with springs to keep hot anions from pairing. The learned PET-MAD-S 1.6 annealed each briefly and kept whichever of 630 or more local disturbances, swaps of unlike atoms among them, lowered it, and r²SCAN relaxed it to about zero stress, in our DFT code, which also gave its density and modulus. Such a glass can still settle further, and a deposited film can be more porous, less pure or crystalline.", "atoms_in_a_cell": {"B": 22, "N": 18, "W": 70}, "density_g_cm3": 16.06, "rough_bulk_modulus_GPa": 290.0}, "definitions": "The guest is one added, neutral atom in a cell of fixed size. No atom is taken out, so a slow reaction with the film could end lower. Its solution energy is that of the lowest site found, over the glass and one atom's share of Cl₂ gas, in the same method. The activation energy of permeation is that of the highest saddle on the lowest chain of hops found that repeats without end, in whichever direction is easiest, from the same zero, and can be negative. That of diffusion is the difference of the two. Both are for a dilute guest that has found the lowest site, with no pores, surfaces or other guests, and none of the three includes vibrations. A chain restores the glass once in each period, so any easier way that leaves it changed, as by trading places with its atoms, is missed. Sites at which the potential shows that the glass has had a fall of its own aren't used. Where DFT still finds that the glass's moves at the site or the saddle lower it without the guest, that energy counts from the lower glass. The guest's own damage can hide such a fall, and none is taken out of the total energies of the chain and the other places. Vibrations are the guest's own, harmonic, with the host held, and at the saddle the two highest count. All three can be real there, since the unstable mode also moves the host. A zero-point term is to be added to its energy. D can be off by several orders of magnitude, and by most when cold. It's the chain's mean squared jump times the quantum harmonic rate from the lowest site over the highest saddle, with no tunnelling, no other sites filled and no other saddles. Its mean over the cells is geometric. A partial volume comes from the rise in pressure and the host's rough bulk modulus, and so does the estimated change at a relaxed volume, which isn't included in any value. Neighbours are at most 15% farther than the nearest atom, or 28% once each distance is divided by the sum of the two covalent radii. atoms_near gives the x, y and z from the guest, in Å, of the atoms within 3.4 Å. Charges are Bader's.", "means_over_the_cells": {"solution_energy_eV": {"PBEsol": 0.6, "RPBE": 1.23}, "activation_energy_of_permeation_eV": {"r²SCAN": 5.22, "PBEsol": 4.72, "RPBE": 5.36}, "activation_energy_of_diffusion_eV": {"r²SCAN": 4.59, "PBEsol": 4.3, "RPBE": 4.32}, "zero-point_terms_eV": {"r²SCAN": {"solution_energy": 0.03, "activation_energy_of_permeation": 0.04, "activation_energy_of_diffusion": 0.0}}, "log10_of_D_in_m²_per_s": {"25 °C": {"r²SCAN": -84.8, "PBEsol": -80.0, "RPBE": -80.4, "spread": 4.8}, "100 °C": {"r²SCAN": -69.2, "PBEsol": -65.4, "RPBE": -65.7, "spread": 3.8}, "400 °C": {"r²SCAN": -41.6, "PBEsol": -39.4, "RPBE": -39.6, "spread": 2.1}}, "log10_of_the_ideal_gas's_pressure_in_bar_that_half_fills_the_lowest_site": {"25 °C": {"r²SCAN": 38.6, "PBEsol": 30.6, "RPBE": 51.9, "spread": 21.3}, "100 °C": {"r²SCAN": 32.8, "PBEsol": 26.3, "RPBE": 43.4, "spread": 17.0}, "400 °C": {"r²SCAN": 22.3, "PBEsol": 18.7, "RPBE": 28.2, "spread": 9.4}}}, "methods_agree_on_the_sign_of": {"solution_energy": true, "activation_energy_of_permeation": true}, "methods'_spread_as_a_%_of_the_activation_energy_of_diffusion": 6, "by_cell": {"cell 1": {"search": "On the potential, 220 starts, 100 shakes of the lower sites and 654 rough paths gave sites at 131 places over 1 Å apart, and 16 saddles. No saddles were found to join 17 of the paths that were refined, which count by their highest points. Of its 246 minima, 2 weren't used, as the glass there had made a move that, on the potential, also lowers it without the guest. In its further search for the lowest site, 1139 starts had the guest in a host atom's place, and that atom in a hole beside it.", "solution_energy_eV": {"PBEsol": 0.95, "RPBE": 1.62}, "no_activation_energy": "DFT converged no saddle at the highest top of the lowest chain. r²SCAN's single point at the potential's structure for that top lies 5.26 eV over the lowest site, in total energy on the searches' settings.", "r²SCAN": {"lowest_site": {"neighbours_Å": "W 2.43, W 2.43, W 2.44, W 2.54, N 2.72, N 2.76, W 2.84", "charge_e": -0.68, "cell's_moment_μB": {"with_the_guest": 0.0, "glass_alone": 0.0}, "wavenumbers_per_cm": "236, 305, 323", "partial_volume_Å³": 16.0, "estimated_change_at_a_relaxed_volume_eV": -0.31, "host's_largest_move_Å": "W 2.32", "without_the_guest": "the glass relaxes to another state, at +0.60 eV on the searches' settings", "atoms_near": "W 1.14 -1.66 1.36; W -1.16 0.67 2.03; W -1.61 -1.67 0.77; W 2.52 0.33 0.05; N 1.64 2.17 -0.07; N -2.20 0.19 -1.66; W 0.72 1.91 -1.97; N -1.22 -2.49 -0.99; B -2.06 2.04 0.57; W -0.01 3.17 0.72; W 2.18 -2.16 -1.18; N -2.90 -0.27 1.54; W -1.94 2.21 -1.60"}, "total_energies_over_the_lowest_site's_on_the_searches'_settings_eV": {"an_even_sample_of_the_places": [["3 N, 4 W", 1.44], ["1 B, 1 N, 5 W", 2.62], ["2 N, 5 W", 2.84], ["5 W", 3.2], ["1 B, 6 W", 4.5], ["6 W", 4.3], ["1 N, 4 W", 4.7], ["3 B, 5 W", 5.07], ["2 N, 5 W", 5.83], ["1 B, 4 W", 6.49]]}}}, "cell 2": {"search": "On the potential, 220 starts, 100 shakes of the lower sites and 840 rough paths gave sites at 113 places over 1 Å apart, and 55 saddles. No saddles were found to join 41 of the paths that were refined, which count by their highest points. In its further search for the lowest site, 1147 starts had the guest in a host atom's place, and that atom in a hole beside it.", "solution_energy_eV": {"PBEsol": 0.45, "RPBE": 1.08}, "activation_energy_of_permeation_eV": {"r²SCAN": 5.74, "PBEsol": 5.31, "RPBE": 5.88}, "activation_energy_of_diffusion_eV": {"r²SCAN": 5.05, "PBEsol": 4.86, "RPBE": 4.8}, "r²SCAN": {"lowest_site": {"neighbours_Å": "W 2.45, W 2.49, W 2.66, W 2.73, N 2.77, N 2.81, N 2.81, N 2.82, W 2.93, W 3.09", "charge_e": -0.66, "cell's_moment_μB": {"with_the_guest": 0.0, "glass_alone": 0.0}, "wavenumbers_per_cm": "190, 268, 306", "partial_volume_Å³": 16.8, "estimated_change_at_a_relaxed_volume_eV": -0.34, "host's_largest_move_Å": "W 1.72", "without_the_guest": "the glass relaxes to another state, at +1.43 eV on the searches' settings", "atoms_near": "W -0.51 1.87 -1.50; W -2.42 -0.46 0.38; W 1.84 -1.89 -0.36; W 0.45 0.17 2.69; N 2.70 0.10 -0.58; N 1.05 -1.38 -2.21; N -1.58 -0.27 2.31; N -2.38 0.84 -1.25; W 0.37 2.62 1.26; N 0.76 -2.58 1.32; B -1.69 -2.50 0.10; W 2.66 0.72 1.41; W -0.11 -0.12 -3.25; W -1.05 -2.28 2.22"}, "highest_saddle": {"neighbours_Å": "W 2.22, W 2.27, W 2.31, W 2.44, N 2.53, N 2.55, W 2.57", "charge_e": -0.87, "cell's_moment_μB": {"with_the_guest": 0.0, "glass_alone": 0.0}, "wavenumbers_per_cm": "240, 327, 518", "partial_volume_Å³": 18.8, "estimated_change_at_a_relaxed_volume_eV": -0.4, "host's_largest_move_Å": "W 0.93", "without_the_guest": "the glass relaxes back", "atoms_near": "W 1.56 1.44 -0.63; W -1.33 -1.26 -1.34; W 0.49 -1.92 1.19; W -1.33 1.99 -0.46; N 0.44 2.35 0.84; N -1.64 -1.52 1.22; W 0.34 0.93 2.38; W -0.11 0.52 -3.02; N 0.04 -1.02 3.04; W -2.46 0.12 2.16; W 3.13 -0.56 1.14"}, "total_energies_over_the_lowest_site's_on_the_searches'_settings_eV": {"an_even_sample_of_the_places": [["1 N, 4 W", 2.12], ["1 B, 5 W", 2.46], ["1 N, 4 W", 3.58], ["5 W", 3.78], ["1 B, 7 W", 3.91], ["5 W", 4.13], ["2 N, 7 W", 4.22], ["2 B, 5 W", 4.69], ["1 B, 1 N, 4 W", 5.87], ["1 B, 3 W", 6.34]], "one_period_of_the_chain": [{"from": "1 N, 5 W", "site_eV": 5.21, "jump_Å": 2.6, "through": "2 N, 5 W", "converged_saddle_eV": 4.95}, {"from": "1 B, 1 N, 4 W", "site_eV": 2.42, "jump_Å": 0.1, "through": "1 N, 4 W", "top_eV": 2.64}, {"from": "1 N, 4 W", "site_eV": 2.69, "jump_Å": 0.1, "through": "1 N, 4 W", "top_eV": 2.81}, {"from": "1 N, 4 W", "site_eV": 2.63, "jump_Å": 1.0, "through": "1 N, 5 W", "top_eV": 3.13}, {"from": "1 N, 5 W", "site_eV": 1.79, "jump_Å": 0.9, "through": "1 N, 5 W", "top_eV": 1.95}, {"from": "1 N, 4 W", "site_eV": 1.89, "jump_Å": 0.1, "through": "1 N, 5 W", "top_eV": 3.07}, {"from": "2 N, 5 W", "site_eV": 2.26, "jump_Å": 0.0, "through": "2 N, 5 W", "top_eV": 2.21}, {"from": "2 N, 5 W", "site_eV": 2.33, "jump_Å": 0.7, "through": "1 N, 5 W", "top_eV": 2.85}, {"from": "5 W", "site_eV": 2.74, "jump_Å": 0.1, "through": "1 N, 5 W", "top_eV": 2.97}, {"from": "1 N, 4 W", "site_eV": 2.77, "jump_Å": 0.7, "through": "1 N, 6 W", "top_eV": 3.2}, {"from": "3 N, 8 W", "site_eV": 3.38, "jump_Å": 3.2, "through": "3 N, 7 W", "rough_path's_top_eV": 4.95}, {"from": "1 B, 2 N, 4 W", "site_eV": 0.59, "jump_Å": 0.0, "through": "1 B, 2 N, 4 W", "top_eV": 1.17}, {"from": "1 B, 2 N, 4 W", "site_eV": 1.28, "jump_Å": 0.1, "through": "1 B, 2 N, 5 W", "top_eV": 1.39}, {"from": "1 B, 2 N, 6 W", "site_eV": 1.3, "jump_Å": 0.1, "through": "1 B, 2 N, 5 W", "top_eV": 1.42}, {"from": "1 B, 2 N, 5 W", "site_eV": 1.15, "jump_Å": 0.2, "through": "1 B, 2 N, 5 W", "top_eV": 1.17}, {"from": "1 B, 2 N, 4 W", "site_eV": 1.32, "jump_Å": 1.1, "through": "1 N, 6 W", "top_eV": 2.22}, {"from": "5 W", "site_eV": 1.25, "jump_Å": 0.8, "through": "6 W", "top_eV": 2.07}, {"from": "1 N, 6 W", "site_eV": 1.7, "jump_Å": 0.0, "through": "1 N, 6 W", "top_eV": 2.39}, {"from": "1 N, 6 W", "site_eV": 1.87, "jump_Å": 0.2, "saddle": "none on the potential"}, {"from": "6 W", "site_eV": 1.34, "jump_Å": 0.1, "through": "6 W", "top_eV": 1.45}, {"from": "5 W", "site_eV": 1.37, "jump_Å": 1.3, "through": "1 N, 3 W", "top_eV": 1.54}, {"from": "1 N, 4 W", "site_eV": 1.58, "jump_Å": 0.6, "through": "1 N, 4 W", "top_eV": 2.15}, {"from": "1 N, 5 W", "site_eV": 1.7, "jump_Å": 0.0, "through": "1 N, 5 W", "top_eV": 2.32}, {"from": "1 N, 5 W", "site_eV": 2.31, "jump_Å": 2.1, "through": "4 W", "rough_path's_top_eV": 4.11}, {"from": "1 N, 5 W", "site_eV": 1.2, "jump_Å": 2.5, "through": "1 B, 4 W", "top_eV": 3.23}, {"from": "1 B, 4 W", "site_eV": 2.31, "jump_Å": 1.4, "through": "2 N, 5 W", "top_eV": 3.5}, {"from": "2 N, 5 W", "site_eV": 3.06, "jump_Å": 1.7, "through": "1 N, 4 W", "top_eV": 4.11}, {"from": "5 W", "site_eV": 3.78, "jump_Å": 1.7, "through": "4 W", "top_eV": 3.54}, {"from": "1 B, 7 W", "site_eV": 3.24, "jump_Å": 3.7, "through": "1 B, 3 W", "rough_path's_top_eV": 5.42}, {"from": "2 B, 5 W", "site_eV": 3.0, "jump_Å": 0.1, "through": "2 B, 5 W", "top_eV": 2.84}, {"from": "2 B, 5 W", "site_eV": 2.74, "jump_Å": 1.7, "through": "1 B, 5 W", "rough_path's_top_eV": 3.17}, {"from": "1 B, 2 N, 4 W", "site_eV": 1.4, "jump_Å": 3.5, "through": "1 N, 3 W", "rough_path's_top_eV": 5.26}, {"from": "1 N, 7 W", "site_eV": 3.05, "jump_Å": 1.0, "through": "6 W", "top_eV": 5.0}, {"from": "5 W", "site_eV": 4.98, "jump_Å": 1.1, "through": "6 W", "top_eV": 5.29}]}}}, "cell 3": {"search": "On the potential, 220 starts, 100 shakes of the lower sites and 753 rough paths gave sites at 114 places over 1 Å apart, and 67 saddles. No saddles were found to join 26 of the paths that were refined, which count by their highest points. In its further search for the lowest site, 1124 starts had the guest in a host atom's place, and that atom in a hole beside it.", "solution_energy_eV": {"PBEsol": 0.4, "RPBE": 0.98}, "activation_energy_of_permeation_eV": {"r²SCAN": 4.71, "PBEsol": 4.14, "RPBE": 4.84}, "activation_energy_of_diffusion_eV": {"r²SCAN": 4.13, "PBEsol": 3.75, "RPBE": 3.85}, "r²SCAN": {"lowest_site": {"neighbours_Å": "W 2.40, W 2.47, W 2.48, N 2.72, W 2.77", "charge_e": -0.64, "cell's_moment_μB": {"with_the_guest": 0.0, "glass_alone": 0.0}, "wavenumbers_per_cm": "205, 298, 374", "partial_volume_Å³": 17.9, "estimated_change_at_a_relaxed_volume_eV": -0.35, "host's_largest_move_Å": "N 2.38", "without_the_guest": "the glass relaxes to another state, at +0.82 eV on the searches' settings", "atoms_near": "W -2.09 -0.44 -1.08; W 1.77 0.24 -1.71; W 0.19 0.61 2.39; N -0.87 -1.92 -1.72; W 1.89 -1.98 0.43; N 1.77 2.00 -0.75; N 1.86 -0.60 1.98; N -1.98 1.57 -1.33; N -0.02 -2.64 1.11; B -1.29 2.09 1.60; W 2.60 1.30 1.17"}, "highest_saddle": {"neighbours_Å": "W 2.22, W 2.27, W 2.28, W 2.42, W 2.62", "charge_e": -0.81, "cell's_moment_μB": {"with_the_guest": 0.0, "glass_alone": 0.0}, "wavenumbers_per_cm": "281, 354, 513", "partial_volume_Å³": 18.0, "estimated_change_at_a_relaxed_volume_eV": -0.35, "host's_largest_move_Å": "W 1.16", "without_the_guest": "the glass relaxes back", "atoms_near": "W -2.15 0.33 0.44; W -0.19 2.15 -0.70; W 1.86 -1.15 0.62; W -0.94 -0.79 -2.08; W 1.65 -0.35 -2.00; N 2.00 0.70 1.61; B -0.95 -2.49 -0.48; B 0.58 -2.40 -1.40; B -2.05 1.26 -1.69; W 2.55 1.65 -0.23; B -1.42 0.53 2.65; W -1.47 -1.92 1.91"}, "total_energies_over_the_lowest_site's_on_the_searches'_settings_eV": {"an_even_sample_of_the_places": [["1 B, 3 N, 4 W", 2.69], ["5 W", 3.0], ["5 W", 3.22], ["1 N, 5 W", 4.19], ["1 B, 2 N, 5 W", 4.4], ["1 N, 5 W", 4.15], ["2 B, 1 N, 5 W", 4.99], ["1 B, 1 N, 7 W", 5.73], ["1 B, 4 W", 5.01], ["5 W", 6.36]], "one_period_of_the_chain": [{"from": "5 W", "site_eV": 4.69, "jump_Å": 0.3, "through": "5 W", "converged_saddle_eV": 4.32}, {"from": "5 W", "site_eV": 4.3, "jump_Å": 0.9, "through": "1 N, 6 W", "top_eV": 4.53}, {"from": "1 N, 5 W", "site_eV": 4.43, "jump_Å": 0.6, "through": "1 B, 1 N, 5 W", "top_eV": 4.4}, {"from": "1 N, 5 W", "site_eV": 3.34, "jump_Å": 0.0, "through": "1 N, 5 W", "top_eV": 3.25}, {"from": "1 N, 5 W", "site_eV": 3.22, "jump_Å": 1.8, "through": "1 N, 3 W", "top_eV": 4.16}, {"from": "1 N, 4 W", "site_eV": 3.61, "jump_Å": 1.3, "through": "4 W", "top_eV": 4.54}, {"from": "4 W", "site_eV": 4.42, "jump_Å": 1.0, "through": "1 B, 5 W", "top_eV": 4.38}, {"from": "1 B, 4 W", "site_eV": 4.29, "jump_Å": 2.3, "through": "1 B, 4 W", "top_eV": 4.45}, {"from": "1 B, 2 N, 5 W", "site_eV": 2.72, "jump_Å": 0.4, "through": "1 B, 1 N, 5 W", "top_eV": 3.1}, {"from": "2 N, 4 W", "site_eV": 2.69, "jump_Å": 0.6, "through": "3 N, 4 W", "top_eV": 3.26}, {"from": "1 B, 5 N, 6 W", "site_eV": 1.85, "jump_Å": 0.4, "through": "4 N, 6 W", "top_eV": 2.85}, {"from": "4 N, 6 W", "site_eV": 2.47, "jump_Å": 0.4, "saddle": "none on the potential"}, {"from": "3 N, 4 W", "site_eV": 2.41, "jump_Å": 0.8, "through": "3 N, 4 W", "top_eV": 4.13}, {"from": "2 N, 4 W", "site_eV": 3.9, "jump_Å": 2.0, "through": "3 N, 4 W", "top_eV": 4.28}, {"from": "1 B, 3 N, 4 W", "site_eV": 2.69, "jump_Å": 2.6, "through": "1 B, 5 W", "converged_saddle_eV": 3.91}, {"from": "1 B, 5 W", "site_eV": 4.39, "jump_Å": 1.5, "through": "5 W", "rough_path's_top_eV": 4.49}, {"from": "1 N, 7 W", "site_eV": 4.01, "jump_Å": 0.2, "through": "1 N, 7 W", "top_eV": 4.0}, {"from": "1 N, 6 W", "site_eV": 3.91, "jump_Å": 1.5, "through": "6 W", "top_eV": 4.6}, {"from": "6 W", "site_eV": 4.27, "jump_Å": 1.1, "through": "5 W", "converged_saddle_eV": 4.3}]}}}}, "doubts": ["Some of these results are doubtful; see the notes after them."], "notes_on_the_results": {"doubts": ["In cell 1, at the lowest site one of the host's W atoms has moved 2.3 Å, to another place. The search can miss lower sites of that sort, and the way to this one wasn't calculated.", "In cell 2, at the lowest site one of the host's W atoms has moved 1.7 Å, to another place. The search can miss lower sites of that sort, and the way to this one wasn't calculated.", "In cell 2, the motion across the highest saddle is chiefly that of the host's atoms, so the guest's own vibrations give a poor prefactor.", "In cell 3, at the lowest site one of the host's N atoms has moved 2.4 Å, to another place. The search can miss lower sites of that sort, and the way to this one wasn't calculated.", "In cell 3, the motion across the highest saddle is chiefly that of the host's atoms, so the guest's own vibrations give a poor prefactor.", "The mean activation energies are over only 2 of the 3 cells."]}, "run_times": ["r²SCAN relaxation of the glass alone, in VASP, 3 runs (110 atoms): 374 to 596 s each on 16 vCPUs (AMD EPYC, Intel Xeon).", "a map of the guest's sites and hops on the learned potential PET-MAD-S 1.6, 3 runs (111 atoms): 6,804 to 8,800 s each on 32 vCPUs (AMD EPYC, Intel Xeon).", "r²SCAN single points, relaxations and vibrations at the guest's sites, in VASP, 5 runs (111 atoms): 334 to 4,217 s each on 32 vCPUs (AMD EPYC, Intel Xeon).", "final r²SCAN single point without spin, in VASP, 9 runs (110 to 111 atoms): 770 to 1,471 s each on 32 vCPUs (AMD EPYC, Intel Xeon).", "final r²SCAN single point with spin, in VASP, 3 runs (110 atoms): 1,458 to 3,373 s each on 32 vCPUs (AMD EPYC, Intel Xeon).", "r²SCAN single points with and without spin, in VASP, 6 runs (111 atoms): 454 to 738 s each on 16 vCPUs (AMD EPYC, Intel Xeon).", "final PBEsol single point without spin, in VASP, 9 runs (110 to 111 atoms): 351 to 625 s each on 32 vCPUs (AMD EPYC, Intel Xeon).", "final RPBE single point without spin, in VASP, 9 runs (110 to 111 atoms): 427 to 1,334 s each on 32 vCPUs (AMD EPYC, Intel Xeon).", "r²SCAN relaxation of the glass with its guest taken out, in VASP, 14 runs (110 atoms): 447 to 2,142 s each on 16 vCPUs (AMD EPYC, Intel Xeon).", "r²SCAN single points, saddles and vibrations along the guest's chains of hops, in VASP, 3 runs (111 atoms): 15,061 to 26,495 s each on 32 vCPUs (AMD EPYC, Intel Xeon).", "the guest in the host's atoms' places, on the learned potential PET-MAD-S 1.6, 3 runs (111 atoms): 1,345 to 1,890 s each on 32 vCPUs (AMD EPYC, Intel Xeon).", "r²SCAN single points of the guest's gas or crystal, in VASP (2 atoms): 239 s on 16 vCPUs (AMD EPYC).", "PBEsol single points of the guest's gas or crystal, in VASP (2 atoms): 205 s on 16 vCPUs (AMD EPYC).", "RPBE single points of the guest's gas or crystal, in VASP (2 atoms): 205 s on 16 vCPUs (AMD EPYC)."]}